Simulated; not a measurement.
{"formula": "Sc3NbO", "space_group": "Pm-3m", "property": "magnetic ground state among collinear orders", "method": {"name": "r²SCAN", "program": "dft", "known_error": "On metals with no moment on V to Ni or in an f shell in our tests, it told rightly whether a magnet has a net moment or is an antiferromagnet in 4 of 7, gave moments to 7 of 18 that have no magnetic order, and made weak magnets' moments several times too large. Its competing phases and elements may have used one too. Put on one zero, their energies agreed within 0.13 meV per atom in nine of ten, but about one magnetic run in fifty ended in another state."}, "notes": ["The moments are spins alone, and a site's is that within a sphere whose radius is about 0.4 of its atom's shortest bond.", "r²SCAN can give a metal moments that are too large, or that the real one lacks, and can choose the wrong order."], "caution": "Some of these results are doubtful; see the notes after them.", "values": {"magnetic_order": "ferromagnetic", "kind_of_order_is_decided_in_this_method": true, "net_moment_μB_per_formula_unit": 1.03, "magnetisation_T": 0.14, "site_moments_μB": {"Nb": 0.6}, "spin_polarisation_at_fermi_level_percent": -45, "list_of_orders": [{"order": "parallel spins", "energy_meV_per_magnetic_atom": 0}, {"order": "no moments", "energy_meV_per_magnetic_atom": 12.0}, {"order": "spins opposed in all of the Nb–Nb pairs at 4.43 Å", "energy_meV_per_magnetic_atom": 25}]}, "structure": {"cell": {"a": 4.429}, "sites": [["Sc", "3c", 0, 0.5, 0.5], ["Nb", "1a", 0, 0, 0], ["O", "1b", 0.5, 0.5, 0.5]], "relaxed_in": "r²SCAN", "starting_structure": "a calculated one from the Alexandria database"}, "ground_state": {"method": "r²SCAN", "program": "dft", "energy_above_hull_meV_per_atom": 127}, "notes_on_the_results": {"notes": ["By their coarse meshes of k-points, the list's energies can be several meV off.", "The polarisation is averaged over about 0.1 eV, and is negative since it favours the minority spin.", "This is the lowest state found from six collinear starts. The list's distances and energies, per Nb, are from rougher runs with fewer k-points, on the structure relaxed from parallel spins. With the full k-points, and relaxed only where that promised a gain, the best other state lies 25 meV per Nb higher. One rougher run, whose opposed spins are slight within the atomic spheres, ended 6.8 meV per Nb above parallel spins, and isn't counted among the other states. So their lead may be smaller."]}}